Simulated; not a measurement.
{"formula": "Zn2GeSiN4", "space_group": "P2_1", "property": "piezoelectric response", "method": {"name": "r²SCAN, from the Berry phases and stresses of strained cells, the Born charges and the vibrations at Γ, at 0 K", "program": "dft", "known_error": "In our tests of r²SCAN on three crystals like wurtzite, d₃₃ was 2 to 20% from the measured one, and a soft crystal's coefficients, or those whose electrons' and atoms' parts largely cancel, can be much further off."}, "notes": ["The coefficients are the independent ones of one domain, in Voigt's notation, with x along a and y in the plane of a and b. e is for a held strain, and d for a free crystal. Both change sign in the inverted crystal.", "The remaining notes are on the crystal's structure and ground state.", "The gap in r²SCAN is typically 20 to 30% too narrow, by our tests."], "structure": {"cell": {"a": 5.343, "b": 5.098, "c": 6.342, "beta": 90.25}, "sites": [["Zn", "2a", 0.0787, 0, 0.3721], ["Zn", "2a", 0.4106, 0.5009, 0.8788], ["Ge", "2a", 0.4245, 0.503, 0.3704], ["Si", "2a", 0.0742, -0.0011, 0.8786], ["N", "2a", 0.0573, 0.3423, 0.9035], ["N", "2a", 0.091, 0.4007, 0.3482], ["N", "2a", 0.3864, 0.8991, 0.8603], ["N", "2a", 0.4361, 0.8653, 0.3879]], "relaxed_in": "r²SCAN", "starting_structure": "a calculated one from the Materials Project"}, "values": {"largest_longitudinal_e_C_per_m2": 0.76, "largest_longitudinal_d_pC_per_N": 2.5, "largest_shear_d_pC_per_N": 3.7, "size_of_hydrostatic_d_pC_per_N": 0.2, "largest_longitudinal_g_mV_m_per_N": 26.7, "largest_thickness_coupling_k2_percent": 1.5, "largest_shear_thickness_coupling_k2_percent": 2.0, "largest_clamped_film_e31f_C_per_m2": 0.62, "largest_harvesting_figure_GPa": 4.2, "e_C_per_m2": {"e14": 0.0, "e16": -0.3, "e21": -0.42, "e22": 0.76, "e23": -0.4, "e25": 0.02, "e34": -0.28, "e36": 0.02}, "d_pC_per_N": {"d14": 0.0, "d16": -3.2, "d21": -1.3, "d22": 2.5, "d23": -1.4, "d25": 0.2, "d34": -2.7, "d36": 0.1}, "elastic_constants_GPa": {"C11": 362, "C12": 94.1, "C13": 138, "C22": 414, "C23": 106, "C33": 348, "C44": 106, "C55": 119, "C66": 93.0, "C15": -0.8, "C25": -2.9, "C35": -1.1, "C46": -1.1}}, "ground_state": {"method": "r²SCAN", "program": "dft", "energy_above_hull_meV_per_atom": 6, "magnetic_order": "none"}, "notes_on_the_results": {"notes": ["The longitudinal e is largest in size along b, at +0.76 C/m². Of that, −0.81 comes from the electrons with the atoms held, and +1.57 from the atoms' shifts.", "A plate's most nearly longitudinal thickness vibration has a coupling k² of up to 1.5%, with the plate's normal along b. Along it, the static permittivity with the cell held is 10.1, and the stiffness against stretching is 414 GPa. A shear thickness vibration's k² is up to 2.0%, with the normal along (x, y, z) = (−0.30, 0.84, 0.46). Its motion is along (x, y, z) = (−0.50, −0.45, 0.74), with an e of 0.49 C/m² in size and a stiffness at zero field of 133 GPa. The static permittivity along that normal is 9.9.", "In a film that its substrate holds in the plane, the transverse coefficient e₃₁,f, which is the charge on its faces for a stretch in the plane, is up to 0.62 C/m² in size, with the film's normal along b. With that normal, e₃₁,f is −0.62 C/m² for a stretch along (x, y, z) = (−0.70, 0.00, 0.71), against −0.58 for one across that. Of the −0.62, +0.62 comes from the electrons with the atoms held, and −1.24 from the atoms' shifts. The harvesting figure e₃₁,f²/ε is up to 4.2 GPa, with the normal along b, where the film's relative permittivity is 10.3.", "In size, the largest longitudinal d is 2.5 pC/N, along b. The largest voltage coefficient g of a plate with electrodes on its faces, which is d over the free crystal's permittivity, both along its normal, is 26.7 mV m/N, along b. The largest shear coefficient of any cut is 3.7 pC/N in size, with the field along (x, y, z) = (−0.39, 0.86, 0.32), and the shear in a plane that contains the field. The hydrostatic coefficient, which is the polarisation that an equal pressure on all sides gives, is 0.2 pC/N in size. For a field along the polar axis, in whichever sense gives the larger result, the least of the three principal strain coefficients is −1.5 pC/N."]}, "run_times": {"this_property": ["r²SCAN DFPT Γ-point phonons, permittivity and Born charges with their ground state (16 atoms, 54 k-points, further k-points of its own for the field's response): 1.7 min on 4 vCPUs (Intel Xeon 6975P-C).", "r²SCAN single point with Berry-phase polarisation, 9 runs (16 atoms, 100 k-points): 38 to 61 s each on 4 vCPUs (AMD EPYC), summing to 7.2 min.", "Together these used 36 vCPU-minutes."]}}